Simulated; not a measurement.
{"formula": "Pb(OH)I", "space_group": "Pnma", "property": "point defect", "of": {"defect": "N on O's site"}, "method": {"name": "r²SCAN supercell at one k-point, searched from several starting structures in PBEsol, corrected for its size, and set against HSE06's band edges", "program": "VASP 6.6.1, with our DFT code for the band edges and the permittivity, and pydefect 0.10.1 for the correction", "known_error": "Twenty-four acceptors' levels were 0.26 eV from measured ones on average, and mostly too deep, and localised holes were up to 0.8 eV too deep; formation energies were 0.5 eV off for Schottky and Frenkel pairs, nearly all in halides, and a like calculation of neutral oxygen vacancies was 0.8 eV off."}, "notes": ["Charges from +3 to −3 were calculated, in a supercell of 64 atoms whose images lie 11.6 Å apart. There, at one mean-value k-point, away from Γ, VASP relaxed 24 defect structures with PBEsol, and then, with r²SCAN, the best at each charge that the defect held. A relaxation stops, often at its first step in the second functional, once it is predicted to gain under 4 meV more in the first or 8 meV in the second, and that gain is counted. One that runs out of steps may have up to 50 meV left. The size correction (after Kumagai and Oba) uses a static permittivity of 16 to 40 by axis.", "The remaining notes are on the crystal's structure and ground state.", "The gap in r²SCAN is typically 20 to 30% too narrow, by our tests.", "With spin–orbit coupling a gap in r²SCAN is usually too narrow, so it needn't be nearer the real one than the gap without."], "caution": "Some of these results are doubtful; see the notes after them.", "values": {"host_band_gap_eV": 3.68, "stable_charges": [2, 1, 0, -1], "transition_levels": [{"charges": "+2/+1", "above_valence_band_eV": 0.68, "below_conduction_band_eV": 3.0}, {"charges": "+1/0", "above_valence_band_eV": 0.74, "below_conduction_band_eV": 2.94}, {"charges": "0/-1", "above_valence_band_eV": 0.89, "below_conduction_band_eV": 2.79, "kind": "hole localised at the defect"}], "formation_energy_with_fermi_level_at_valence_band_top_eV": {"+3": 2.35, "+2": 1.78, "+1": 2.46, "0": 3.2, "-1": 4.09}, "formation_energy_with_fermi_level_in_mid_gap_eV": 2.25, "growth_for_these_energies": {"chemical_potentials_from_elements_at_0_K_eV": {"N": -1.03, "O": -2.12}, "in_equilibrium_with": ["I₂ gas at 1000 K and 1 bar", "N₂ gas at 1000 K and 1 bar", "solid Pb₃O₂I₂ from the Materials Project", "solid Pb₃O₂(OH)I (structure by analogy)"]}, "unpaired_electrons": {"+2": 1, "+1": 0, "0": 1, "-1": 0}, "capture_of_a_carrier": {"charge_before": 0, "captures": "electron", "zero_phonon_line_eV": 2.79, "relaxation_energy_eV": 0.62, "mean_phonon_energy_meV": 32, "huang_rhys_factor": 19.5, "classical_barrier_to_nonradiative_capture_eV": 1.9, "emission_peak_if_radiative_eV": 2.17, "emission_width_at_300_K_eV": 0.45}}, "structure": {"cell": {"a": 7.915, "b": 4.233, "c": 10.557}, "sites": [["Pb", "4c", 0.1803, 0.25, 0.0794], ["O", "4c", 0.3858, 0.25, 0.4656], ["H", "4c", 0.3146, 0.25, 0.3911], ["I", "4c", 0.4483, 0.25, 0.8189]], "relaxed_in": "r²SCAN", "starting_structure": "a measured one from the Crystallography Open Database"}, "ground_state": {"method": "r²SCAN", "program": "our DFT code", "energy_above_hull_meV_per_atom": 0, "magnetic_order": "none"}, "notes_on_the_results": {"notes": ["Aligned by the mean electrostatic potential, HSE06's valence-band top lies 0.34 eV below r²SCAN's, and its conduction-band bottom 0.11 eV above r²SCAN's, whose gap is 3.23 eV with the supercell's settings. These values leave out spin–orbit coupling, which narrows the ground state's gap by 0.61 eV. Unless it is said below, a deep level stays put while those edges move, so its depth changes by that edge's shift.", "At the level (0/−1) the hole is localised on and around one N (one with 1 H and 3 Pb neighbours). Its energy is taken from the orbital that it empties, in the distorted cell with that orbital filled, since r²SCAN would spread it out, and moves with the valence-band top from r²SCAN to HSE06.", "At a charge of −1, it has 1 H at 1.02 Å, where O had 1 H at 0.97 Å. At a charge of +1, it has 1 H at 1.03 Å, where O had 1 H at 0.97 Å, and lies 1.5 Å off the site, and one H atom has moved 2.1 Å off its site. At a charge of +2, with one unpaired electron and 54% of the atoms' spin on one N, it has 1 H at 1.04 Å, where O had 1 H at 0.97 Å, and lies 1.7 Å off the site, and one H atom has moved 2.3 Å off its site. At a charge of 0 the defect has the localised hole. 42% of its orbital is on one N, with 21% on one Pb and 11% on one I, up to 5.5 Å away. The N's bond to H, of 1.02 Å, hardly changes, and its 3 bonds to Pb, of 2.28 to 2.33 Å, lengthen by between 0.03 and 0.11 Å.", "By these energies the crystal can't form from H₂, I₂ and O₂ at 1000 K and 1 bar (−0.71 eV for H, −1.06 eV for I and −1.10 eV for O), so the growth that needs the least of those gases is taken, whether or not it is the best.", "At a charge of 0 the defect can capture an electron from the conduction-band bottom, which frees 2.79 eV. The atoms then move, by 5.9 amu^½ Å in mass-weighted distance, and give 0.62 eV to phonons, so the emission peaks at 2.17 eV. Of that relaxation, 0.23 eV is the correction for the cell's size, mostly for the ions' polarisation beyond it. The motion and its forces are only those within the cell. By the forces that set off that motion, the phonons' mean energy is 32 meV, and so the Huang–Rhys factor is 19. That makes the band 0.33 eV wide at half its height in the cold, and 0.45 eV at 300 K. The two states' parabolas cross 1.9 eV up, which is the classical barrier to capture without light. Any error in HSE06's gap passes into these energies. Stiff modes rule the phonons' mean energy, so the Huang–Rhys factor is a lower bound. In our tests in GaN, this method's emission peaks were 0.15 to 0.9 eV too low.", "By this method a hole also traps itself in the perfect crystal, by 0.36 eV, so no more than the rest of its depth binds it to the defect.", "At a charge of +3, where it isn't stable, the last carriers may be the band's own, which only so small a cell holds near the defect. The charges +1 and 0 are stable by 0.07 eV at most, which is within this method's error, so they may not all be stable. Only the nearest neighbours are listed, so longer bonds may be left out. In such a compound of Pb, HSE06's gap may be too wide as well as too narrow, and the levels' depths err with it. The edges' error also passes into the formation energies of charged states, and of those with a shallow or localised carrier."]}, "run_times": {"this_property": ["Our DFT code, r²SCAN single point, 2 runs (16 atoms): 9 s (36 k-points) and 16 s (120 k-points) on 4 vCPUs (AMD EPYC).", "Our DFT code, HSE06 single point with band energies (16 atoms, 20 k-points, bands at 7 k-points): 76 s on 16 vCPUs (Intel Xeon).", "Our DFT code, r²SCAN single point with band energies (16 atoms, 72 k-points, bands at 4 k-points): 9 s on 4 vCPUs (AMD EPYC).", "Our DFT code, r²SCAN DFPT Γ-point phonons, permittivity and Born charges with their ground state (16 atoms, 36 k-points, further k-points of its own for the field's response): 45 s on 16 vCPUs (AMD EPYC).", "Our DFT code, r²SCAN DFPT Γ-point phonons with their ground state (16 atoms, 120 k-points): 45 s on 16 vCPUs (AMD EPYC).", "pydefect, finite-size charge corrections, 41 runs: 2 to 6 s each on 4 vCPUs (AMD EPYC), summing to 1.7 min.", "Its runs, timed or not, include those on the perfect crystal, and any on an element, but not those behind its hull of competing phases."]}}